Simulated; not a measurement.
{"formula": "CsYInSe3", "space_group": "P2_1/m", "property": "relaxed structure and formation energy", "method": {"name": "r²SCAN+rVV10", "program": "dft"}, "notes": ["A learned potential took the relaxation's first steps, and DFT finished it. No distortion of lower symmetry was looked for, except any that an order of spins or orbitals brings, so the crystal may be unstable against one.", "The hull is built from a list of measured and predicted phases of these elements, in the same method. Most of those were relaxed by a learned potential and then loosely by DFT, which in a few left the potential's cell as it was.", "In our tests the cohesive energies of 22 transition metals missed by 0.4 eV per atom on average, and a compound carries its elements' errors in proportion.", "A label such as Se1 counts that element's sites, in the structure's order.", "The formation energy is relative to bcc Cs, hcp Y (ferromagnetic in r²SCAN+rVV10, unlike the real metal; the moments lower that metal by about 40 meV per Y atom), fcc In and trigonal Se.", "Our list of phases has no other structure of this formula, so none was compared."], "caution": "Some of these results are doubtful; see the notes after them.", "structure": {"cell": {"a": 9.152, "b": 4.06, "c": 11.385, "beta": 109.39}, "sites": [["Cs", "2e", 0.2347, 0.25, 0.277], ["Y", "2e", 0.6429, 0.25, 0.1452], ["In", "2e", 0.1291, 0.25, 0.579], ["Se", "2e", 0.1194, 0.25, 0.8061], ["Se", "2e", 0.5816, 0.25, 0.887], ["Se", "2e", 0.6723, 0.25, 0.4136]], "relaxed_in": "r²SCAN+rVV10", "before_relaxation": {"source": "a calculated one from the Alexandria database", "space_group": "P2_1/m", "cell": {"a": 9.318, "b": 4.13, "c": 11.631, "beta": 110.07}, "sites": [["Cs", "2e", 0.2341, 0.25, 0.2723], ["Y", "2e", 0.6423, 0.25, 0.1442], ["In", "2e", 0.1297, 0.25, 0.5811], ["Se", "2e", 0.1223, 0.25, 0.8068], ["Se", "2e", 0.5798, 0.25, 0.8883], ["Se", "2e", 0.6731, 0.25, 0.4088]]}}, "values": {"formation_energy_eV_per_atom": -1.517, "energy_above_hull_meV_per_atom": 73, "cohesive_energy_eV_per_atom": 4.16, "band_gap_eV": 0.0, "states_at_fermi_level_per_eV_per_atom": 0.18, "unenhanced_sommerfeld_coefficient_mJ_per_K2_per_mol_of_atoms": 0.44, "density_g_per_cm3": 4.77, "volume_Å3_per_atom": 33.26, "magnetic_order": "none", "dimensions_of_bonding": 3, "is_polar": false, "nearest_neighbours_Å": {"In–Se": 2.62, "Y–Se": 2.8, "Cs–Se": 3.54}, "neighbours": {"Cs": "7 Se at 3.54 to 3.91 Å and 1 In at 3.87 Å", "Y": "6 Se at 2.80 to 2.98 Å [YSe₆ octahedron, angles 87 to 94°]", "In": "3 Se (1 at 2.62 and 2 at 2.71 Å) and 2 In at 3.18 Å [InSe₃, with angles of 97 and 102°]", "Se1": "1 In at 2.62 Å, 2 Y at 2.89 Å and 2 Cs at 3.67 Å", "Se2": "3 Y (1 at 2.80 and 2 at 2.82 Å) and 2 Cs at 3.54 Å", "Se3": "2 In at 2.71 Å, 1 Y at 2.98 Å and 3 Cs (1 at 3.78 and 2 at 3.91 Å)"}, "shortest_distances_of_other_pairs_Å": {"Y–In": 3.74}, "lowest_mixture_of_other_formulas": [{"formula": "CsY3Se5", "space_group": "Pnma", "share_of_atoms": 0.5, "formation_energy_eV_per_atom": -2.151, "structure_is_by_analogy": true}, {"formula": "CsInSe2", "space_group": "C2/c", "share_of_atoms": 0.444, "formation_energy_eV_per_atom": -1.158, "structure_is_from": "the Materials Project"}, {"formula": "In", "share_of_atoms": 0.056}], "energy_above_that_mixture_meV_per_atom": 73}, "notes_on_the_results": {"notes": ["The states at the Fermi level are averaged over about 0.1 eV. Its bands overlap so little that this average may be what gives it most of them, so they and the Sommerfeld coefficient are only rough.", "Through its 6 Se, Y shares edges with 4 Y and 2 In. Through its 3 Se, In shares edges with 2 Y, and corners with 2 In (In–Se–In 97°). That count leaves out Cs.", "No lower state came from starting with parallel spins.", "It has no gap, as the valence and conduction bands overlap, by at least 0.13 eV.", "Its bands, in r²SCAN+rVV10, touch or overlap only slightly, and that functional can close a real gap."], "on_the_method": {"known_error": "On compounds with a large volume per atom in our tests, it missed measured formation enthalpies by 0.06 eV per atom and volumes by 1.7% on average. Its competing phases and elements may have used any of our builds. Put on one zero, their energies agreed within 0.13 meV per atom in nine of ten, but about one magnetic run in fifty ended in another state."}}, "run_times": {"relaxation_and_ground_state": ["The learned potential PET-MAD, first guess at the structure, which DFT may not use (12 atoms): 16 s on 4 vCPUs (AMD EPYC).", "r²SCAN+rVV10 single point, 2 runs (12 atoms): 22 s (72 k-points, light settings) and 35 s (24 k-points, spin-polarised) on 4 vCPUs (Intel Xeon).", "r²SCAN+rVV10 single point, 3 runs (12 atoms): from 9 s (72 k-points, spin-polarised, light settings) to 15 s (216 k-points) on 16 vCPUs (Intel Xeon), summing to 38 s.", "r²SCAN+rVV10 relaxation (12 atoms, 96 k-points, 6 steps): 17 s on 16 vCPUs (Intel Xeon).", "r²SCAN+rVV10 single point with band energies, 2 runs (12 atoms, 120 k-points): 22 s (bands at 32 k-points) and 28 s (bands at 191 k-points) on 16 vCPUs (Intel Xeon).", "Together these used 33 vCPU-minutes."]}}